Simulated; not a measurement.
{"formula": "ScMnSi", "space_group": "P4/nmm", "property": "magnetic ground state among collinear orders", "method": {"name": "r²SCAN", "program": "dft", "known_error": "On metals of V to Ni other than oxides and halides in our tests, it told rightly whether a magnet has a net moment or is an antiferromagnet in 82 of 96, made strong magnets' net moments 14% too large on average, and gave moments to 13 of 22 that have no magnetic order. Its competing phases and elements may have used any of our builds. Put on one zero, their energies agreed within 0.13 meV per atom in nine of ten, but about one magnetic run in fifty ended in another state."}, "notes": ["The moments are spins alone, and a site's is that within a sphere whose radius is about 0.4 of its atom's shortest bond.", "Plain r²SCAN's moments in the antiferromagnetic metals that we tested were about right where the measured ones are large, but 1 to 2 μB too high where those are about 2 μB or less. Plain r²SCAN also gives moments, small or large, to many metals that have no magnetic order.", "r²SCAN's large moments on Mn made several metals' volumes over 5% too large in our tests."], "caution": "Some of these results are doubtful; see the notes after them.", "structure": {"origin_choice": 2, "cell": {"a": 3.839, "c": 6.803}, "sites": [["Sc", "2c", 0.25, 0.25, 0.3456], ["Mn", "2a", 0.75, 0.25, 0], ["Si", "2c", 0.25, 0.25, 0.7624]], "relaxed_in": "r²SCAN", "starting_structure": "a calculated one from the Open Quantum Materials Database"}, "values": {"magnetic_order": "antiferromagnetic", "kind_of_order_is_decided_in_this_method": true, "net_moment_μB_per_formula_unit": 0.0, "site_moments_μB": {"Mn": [3.3, -3.3]}, "list_of_orders": [{"order": "the ground state's order (spins opposed in all of the Mn–Mn pairs at 2.71 Å, none at 3.84 Å and none at 6.80 Å)", "energy_meV_per_magnetic_atom": -73}, {"order": "spins opposed in all of the Mn–Mn pairs at 2.71 Å, none at 3.84 Å and all at 6.80 Å", "energy_meV_per_magnetic_atom": -42}, {"order": "spins opposed in half of the Mn–Mn pairs at 2.71 Å, half at 3.84 Å and none at 6.80 Å", "energy_meV_per_magnetic_atom": -42}, {"order": "spins opposed in none of the Mn–Mn pairs at 2.71 Å, none at 3.84 Å and all at 6.80 Å", "energy_meV_per_magnetic_atom": -21}, {"order": "parallel spins", "energy_meV_per_magnetic_atom": 0}]}, "ground_state": {"method": "r²SCAN", "program": "dft", "energy_above_hull_meV_per_atom": 33}, "notes_on_the_results": {"notes": ["By their coarse meshes of k-points, the list's energies can be several meV off.", "The crystal lies 33 meV per atom above another structure of this formula, one built by analogy with a form of ScFeSi, in space group Pnma.", "Another structure of this formula, one from the Materials Project in space group P-62m, lies 24 meV per atom below the crystal.", "Spins are opposed in all of the Mn–Mn pairs at 2.71 Å and in none at 3.84 Å. The spins form alternating (100) layers, 1.9 Å apart.", "This is the lowest state found from 22 collinear starts. The list's distances and energies, per Mn, are from rougher runs with fewer k-points, on one structure close to the final one. With the two compared states relaxed and with the full k-points, this state lies 28 meV per Mn below parallel spins. The list leaves out further states, from +35 up."]}}